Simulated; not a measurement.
{"formula": "Rb2PuTa2O7", "space_group": "I4/mmm", "property": "relaxed structure and formation energy", "method": {"name": "r²SCAN", "program": "dft", "known_error": "On compounds of Pa to Cm in our tests, with or without rVV10, it missed over 50 measured formation enthalpies by 0.07 to 0.08 eV per atom and 147 volumes by 2.2% on average."}, "notes": ["A learned potential took the relaxation's first steps, and DFT finished it. No distortion of lower symmetry was looked for, except any that an order of spins or orbitals brings, so the crystal may be unstable against one.", "The values with spin–orbit coupling rest on a further run, with no atom moved and the spins started along c. All the others leave it out. With Pa to Cm we haven't tested the coupling's effect on the formation energy against measurement, and it can differ much between functionals and between programs.", "The hull is built from a list of measured and predicted phases of these elements, in the same method. Most of those were relaxed by a learned potential and then loosely by DFT, which in a few left the potential's cell as it was.", "In our tests the cohesive energies of 22 transition metals missed by 0.4 eV per atom on average, and a compound carries its elements' errors in proportion.", "In our tests the cohesive energies of Th to Cm missed by up to 1 eV per atom.", "The density takes Pu's mass number as 244.", "The states at the Fermi level are averaged over about 0.1 eV.", "A label such as O1 counts that element's sites, in the structure's order.", "The formation energy is relative to bcc Rb, distorted δ-Pu (not its usual form, antiferromagnetic in r²SCAN, unlike the real metal), bcc Ta and O₂ molecules.", "Our list of phases has no other structure of this formula, so none was compared.", "A partly filled 5f shell has several states in r²SCAN, and a calculation can end in one that is up to 0.1 eV per atom above the lowest, with another gap and another ranking of the magnetic orders.", "The moments on plutonium are the spins alone, without the orbital moment, which opposes the spin and is usually as large or larger. The real moments on plutonium, and their order, may be quite different, or they may vanish. With five 5f electrons plutonium's real moment is about 1 μB at most, and with six it is zero, so a larger spin here doesn't mean a larger real moment.", "Plutonium has no stable isotope, so this crystal is radioactive.", "r²SCAN puts the filled 5f levels of plutonium too high and the empty ones too low, which can close a gap, and then makes its magnetic order unreliable.", "Without a U, r²SCAN can turn an insulating oxide or halide with moments into a metal.", "r²SCAN can give a metal moments that are too large, or that the real one lacks, and can choose the wrong order."], "caution": "Some of these results are doubtful; see the notes after them.", "structure": {"cell": {"a": 4.011, "c": 22.442}, "sites": [["Rb", "4e", 0, 0, 0.1925], ["Pu", "2a", 0, 0, 0], ["Ta", "4e", 0, 0, 0.4076], ["O", "2b", 0, 0, 0.5], ["O", "4e", 0, 0, 0.325], ["O", "8g", 0, 0.5, 0.0809]], "relaxed_in": "r²SCAN", "before_relaxation": {"source": "a calculated one from the Alexandria database", "space_group": "I4/mmm", "cell": {"a": 4.041, "c": 22.765}, "sites": [["Rb", "4e", 0, 0, 0.1921], ["Pu", "2a", 0, 0, 0], ["Ta", "4e", 0, 0, 0.4086], ["O", "2b", 0, 0, 0.5], ["O", "4e", 0, 0, 0.326], ["O", "8g", 0, 0.5, 0.0802]]}}, "values": {"formation_energy_eV_per_atom": -2.901, "energy_above_hull_meV_per_atom": 18, "cohesive_energy_eV_per_atom": 6.28, "band_gap_eV": 0.0, "states_at_fermi_level_per_eV_per_atom": 0.34, "unenhanced_sommerfeld_coefficient_mJ_per_K2_per_mol_of_atoms": 0.81, "density_g_per_cm3": 8.18, "volume_Å3_per_atom": 15.04, "magnetic_order": "ferromagnetic", "kind_of_order_is_decided_in_this_method": false, "net_moment_μB_per_formula_unit": 5.42, "formation_energy_with_spin_orbit_eV_per_atom": -2.879, "band_gap_with_spin_orbit_eV": 0.0, "states_at_fermi_level_with_spin_orbit_per_eV_per_atom": 0.35, "dimensions_of_bonding": 3, "is_polar": false, "nearest_neighbours_Å": {"Ta–O": 1.86, "Pu–O": 2.7, "Rb–O": 2.86}, "neighbours": {"Rb": "9 O (4 at 2.86, 1 at 2.97 and 4 at 3.21 Å)", "Pu": "12 O (8 at 2.70 and 4 at 2.84 Å) [PuO₁₂ cuboctahedron]", "Ta": "6 O (1 at 1.86, 4 at 2.02 and 1 at 2.07 Å) [TaO₆ octahedron, uneven bonds, angles 83 to 97°]", "O1": "2 Ta at 2.07 Å (180° apart) and 4 Pu at 2.84 Å", "O2": "1 Ta at 1.86 Å and 5 Rb (4 at 2.86 and 1 at 2.97 Å)", "O3": "2 Ta at 2.02 Å (165° apart), 2 Pu at 2.70 Å and 2 Rb at 3.21 Å"}, "shortest_distances_of_other_pairs_Å": {"Pu–Ta": 3.51, "Rb–Ta": 3.62, "Rb–Rb": 3.83}, "lowest_mixture_of_other_formulas": [{"formula": "Rb8Ta6O19", "space_group": "I4/m", "share_of_atoms": 0.66, "formation_energy_eV_per_atom": -2.759, "structure_is_from": "the Materials Project"}, {"formula": "Pu3TaO7", "space_group": "Cmcm", "share_of_atoms": 0.306, "formation_energy_eV_per_atom": -3.452, "structure_is_from": "Alexandria"}, {"formula": "Rb3TaO4", "space_group": "Pnma", "share_of_atoms": 0.018, "formation_energy_eV_per_atom": -2.416, "structure_is_from": "Alexandria"}, {"formula": "Ta", "space_group": "P-42_1m", "share_of_atoms": 0.017, "formation_energy_eV_per_atom": -0.01, "lies_below_the_elements_reference": true, "structure_is_from": "the Materials Project"}], "energy_above_that_mixture_meV_per_atom": 18}, "notes_on_the_results": {"notes": ["Through its 12 O, Pu shares faces with 4 Pu and 8 Ta, and corners with 4 Pu. Through its 6 O, Ta shares faces with 4 Pu, and corners with 5 Ta (Ta–O–Ta 165 to 180°). That count leaves out Rb.", "The magnetic order is undecided, since the lowest states are too close to rank with confidence."]}, "run_times": {"relaxation_and_ground_state": ["The learned potential PET-OMat, first guess at the structure, which DFT may not use (12 atoms): 8 s on 4 vCPUs (Intel Xeon).", "r²SCAN single point, 14 runs (spin-polarised): from 25 s (12 atoms, 100 k-points, light settings) to 98 s (24 atoms, 50 k-points, light settings) on 4 vCPUs (Intel Xeon), summing to 11 min.", "r²SCAN single point, 11 runs (spin-polarised): from 19 s (12 atoms, 240 k-points, light settings) to 4.0 min (24 atoms, 288 k-points) on 16 vCPUs (Intel Xeon), summing to 13 min.", "r²SCAN relaxation, 4 runs (spin-polarised): from 49 s (12 atoms, 200 k-points, 7 steps) to 11 min (24 atoms, 288 k-points, 8 steps) on 16 vCPUs (Intel Xeon), summing to 16 min.", "r²SCAN single point with band energies (12 atoms, 528 k-points, bands at 206 k-points, spin-polarised): 64 s on 16 vCPUs (Intel Xeon).", "r²SCAN single point with density of states (12 atoms, 147 k-points, 1,176-point k-mesh for the density of states, spin-polarised): 22 s on 16 vCPUs (Intel Xeon).", "r²SCAN+SOC single point with density of states (12 atoms, 147 k-points, 1,176-point k-mesh for the density of states): 4.6 min on 16 vCPUs (Intel Xeon).", "Together these used 9.9 vCPU-hours."]}}